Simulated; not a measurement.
{"material": "amorphous SiO₂/largely crystalline HfO₂ with an oxide layer of 50% Hg and 50% Ta", "family": "dipole layers between amorphous silica and largely crystalline hafnia", "design": {"dopant": "Hg", "codopant": "Ta", "share": 50}, "added_cations_1e14_per_cm2": {"Hg": 3.63, "Ta": 3.63}, "method": "Learned potentials made this structure. NEP89 quenched the two films, and PET-MAD relaxed them, and then, with every mass set to 25 u, melted the middle of the stack at 5000 K, held it at 3200 K for 4.5 ps, cooled it to 1400 K in 9 ps and then to 100 K, and relaxed it. r²SCAN at 500 eV (PAW, Γ point, dipole correction) then relaxed it for up to 12 steps, towards 0.12 eV/Å. Atoms tagged 0 stayed where the potentials put them, and those tagged 2 moved as one body. The undoped stacks' and crystalline oxides' values were calculated beforehand in the DFT code, with the same PAW files. A threshold shift is the vacuum step of a blank, which is the same stack with a layer of HfO₂, less this stack's.", "check_against_measurements": "This method missed its check: for six elements, differences between mean shifts were 0.32 V off, where 0.25 was allowed and predicting no change gives 0.44. That supports a large change's direction, and not its size. The other quantities are unchecked. No measured shift was compared for Hg.", "limits": "There is no silicon channel, gate metal or fixed charge, and the layer was put at the interface by hand. The potentials have no explicit long-range electrostatics. PET-MAD's energies favour large dipoles more than r²SCAN's do, so it probably exaggerates differences between layers. The slab's free faces can set its gap. The melt's height is fixed by an assumed volume for each oxide, which the added thickness mostly repeats.", "note": "This is one small glass. Its step scatters from glass to glass by 0.6 to 1.2 V, depending on the layer, so only the mean of many is a prediction. A state's shares are as the DFT code divides it among the atoms, and another division would give other shares.", "zero_of_the_shifts": "The blank only adds HfO₂ to HfO₂, which should shift nothing, yet its vacuum step lies 0.26 ± 0.05 V from that of the stack with no layer, for an unknown cause. So the zero of these shifts is unsure by about that much, and those from the blank were mostly more negative than the measured ones.", "left_out_of_the_mean_because": "the gap was under 0.2 eV", "r2SCAN": {"vacuum_step_hafnia_less_silica_eV": -1.314, "slab_gap_eV": 0.054, "highest_filled_state_shares": {"Si": 0.07, "O": 0.93, "Hf": 0.0, "Hg": 0.0, "Ta": 0.0}, "lowest_empty_state_shares": {"Si": 0.0, "O": 0.95, "Hf": 0.03, "Hg": 0.01, "Ta": 0.01}, "threshold_shift_V": -0.778, "largest_force_left_eV_per_angstrom": 0.066, "dopants": {"Hg": {"effective_coordination_number": 1.99, "oxygen_bond_angstrom": 2.12, "share_of_its_oxygens_on_Si": 0.43, "share_of_its_oxygens_on_Hf": 0.29}, "Ta": {"effective_coordination_number": 4.5, "oxygen_bond_angstrom": 1.904, "share_of_its_oxygens_on_Si": 0.2, "share_of_its_oxygens_on_Hf": 0.47}}, "Si_O_Si_bridges": 44, "oxygens_on_one_Si": 7, "O_O_bonds": 0}, "structure_from_the_learned_potentials": {"cell_angstrom": [10.5, 10.5, 30.0], "elements": "Si O Si Si Si O O O O Si O O Si O O O O O Si O O Si O O Si Si O Si O Si O O O O Si O O Si O Si O O O Si Si O Si Si Si O Si O O O Si O O O O O O O O Si O O O O O Si O O O Hf Hf Hf Hf Hf Hf O Hf O Hf O O O O O Hf Hf O O O O Hf O O O Hf O O O O O Hf O O O O Hf Hf Hf Hf O O O O O O O O Hf O Hf O O O Hf O O O O Hf O O O O Hf O Hf O O Hf O O O O O Hg Ta O O Hg O O O O O Hg O Ta Ta O Ta O Hg", "tags": "1111011000111011111000110010011000100100011110010011110001100100001101111212212111112121222112222111121212112122121122111121122111221122222212221111111111111111111111", "positions_angstrom": [[9.66, 9.06, 12.466], [8.708, 10.266, 11.975], [7.701, 7.062, 11.121], [2.179, 7.024, 9.712], [8.864, 7.868, 6.646], [10.314, 1.859, 12.261], [1.215, 5.744, 10.098], [5.533, 2.681, 6.983], [7.373, 4.471, 6.343], [2.384, 2.802, 9.199], [3.262, 9.946, 12.574], [9.438, 4.226, 10.572], [5.466, 5.317, 12.056], [10.433, 10.126, 8.874], [5.167, 0.061, 10.894], [8.853, 1.392, 10.03], [5.527, 8.453, 7.882], [2.762, 9.989, 10.007], [6.76, 8.236, 8.727], [9.747, 3.645, 5.694], [7.304, 3.575, 8.787], [9.928, 2.061, 6.074], [6.774, 6.309, 12.213], [0.685, 9.457, 11.95], [4.35, 5.27, 9.103], [6.373, 3.944, 7.494], [2.359, 7.762, 11.153], [0.784, 9.171, 7.862], [3.167, 4.187, 8.984], [0.721, 2.864, 13.182], [0.909, 4.264, 12.291], [6.188, 0.344, 5.964], [8.029, 0.079, 7.81], [1.421, 7.861, 8.547], [0.541, 4.409, 10.728], [2.064, 2.247, 7.735], [4.922, 0.519, 8.317], [6.415, 2.476, 13.202], [10.311, 8.581, 6.725], [8.949, 4.845, 6.476], [3.718, 6.763, 9.182], [2.194, 2.332, 13.574], [9.063, 7.682, 11.754], [8.481, 4.606, 9.332], [4.104, 0.44, 9.737], [1.906, 10.106, 7.179], [2.13, 1.106, 6.602], [8.904, 1.326, 11.651], [5.07, 1.144, 6.817], [5.334, 5.141, 7.834], [4.873, 10.38, 12.506], [5.756, 9.264, 13.229], [3.451, 1.901, 10.001], [7.844, 5.972, 9.908], [7.746, 10.481, 6.204], [3.649, 1.097, 6.018], [9.071, 6.394, 5.971], [5.166, 5.032, 10.485], [5.756, 3.892, 12.752], [9.815, 1.931, 7.703], [0.899, 1.515, 5.604], [5.216, 1.358, 13.143], [9.45, 4.824, 8.033], [9.256, 0.728, 8.642], [8.181, 7.773, 8.131], [7.981, 8.925, 5.764], [4.282, 6.11, 12.787], [7.63, 2.146, 12.19], [8.751, 1.072, 5.487], [2.236, 9.363, 11.451], [6.904, 8.258, 10.326], [1.05, 3.066, 9.994], [0.023, 1.046, 18.884], [7.029, 9.171, 24.084], [5.324, 7.684, 19.345], [8.779, 6.587, 22.985], [5.277, 1.336, 22.983], [3.559, 4.887, 20.317], [5.277, 6.585, 22.986], [7.083, 6.532, 18.875], [7.035, 5.09, 20.296], [5.264, 9.086, 20.79], [8.845, 2.214, 19.132], [0.915, 8.673, 16.203], [1.776, 10.466, 24.454], [8.621, 3.792, 20.352], [0.032, 5.179, 22.506], [1.811, 6.353, 20.703], [0.028, 9.174, 24.085], [1.777, 6.586, 22.99], [0.025, 10.428, 22.501], [10.473, 3.515, 18.702], [8.724, 9.719, 17.315], [3.526, 10.423, 22.499], [0.028, 3.922, 24.087], [7.029, 2.449, 22.695], [1.776, 2.772, 24.51], [5.328, 6.36, 20.911], [8.659, 8.026, 18.544], [1.752, 1.113, 20.843], [8.767, 6.222, 20.918], [8.779, 8.023, 24.512], [10.388, 3.248, 14.486], [5.277, 10.464, 24.455], [7.003, 10.23, 20.377], [0.029, 7.704, 22.695], [1.707, 3.875, 20.499], [7.021, 1.291, 19.105], [8.776, 10.465, 24.459], [3.476, 10.163, 20.397], [8.779, 1.336, 22.984], [3.528, 9.172, 24.083], [0.035, 10.161, 20.374], [1.778, 8.026, 24.513], [5.448, 1.756, 17.075], [8.717, 9.089, 20.374], [7.03, 10.422, 22.499], [3.527, 7.698, 22.697], [6.75, 8.991, 18.732], [8.839, 1.057, 20.884], [4.011, 6.136, 18.798], [5.137, 2.278, 19.181], [0.028, 2.456, 22.692], [1.779, 2.374, 19.081], [0.158, 8.798, 18.84], [7.029, 7.698, 22.696], [8.775, 5.214, 24.456], [1.748, 7.619, 19.113], [5.197, 1.086, 20.868], [3.462, 1.014, 18.918], [5.278, 2.772, 24.509], [3.524, 5.171, 22.503], [10.403, 5.013, 20.23], [5.335, 3.823, 20.581], [7.026, 5.172, 22.501], [3.527, 2.449, 22.695], [5.276, 5.213, 24.459], [3.527, 3.92, 24.086], [8.78, 2.773, 24.512], [1.775, 1.338, 22.981], [3.513, 3.504, 18.817], [5.278, 8.023, 24.51], [7.028, 3.92, 24.084], [1.778, 5.215, 24.466], [6.572, 3.841, 18.334], [8.508, 2.562, 17.032], [3.541, 8.669, 18.892], [4.98, 4.177, 15.893], [3.502, 3.191, 14.862], [6.49, 3.094, 16.555], [9.504, 8.992, 14.058], [6.965, 2.616, 14.703], [4.21, 6.474, 16.601], [9.154, 7.417, 16.55], [0.778, 6.43, 14.534], [1.775, 9.071, 20.694], [10.336, 6.367, 18.748], [1.592, 2.555, 16.952], [2.444, 6.188, 13.541], [10.187, 4.76, 16.439], [0.311, 6.519, 16.358], [9.891, 9.603, 15.872], [10.287, 0.916, 15.713], [10.366, 2.835, 16.348], [1.959, 6.542, 17.307], [5.108, 7.963, 14.692]]}, "structure_after_r2SCAN": {"cell_angstrom": [10.5, 10.5, 30.0], "elements": "Si O Si Si Si O O O O Si O O Si O O O O O Si O O Si O O Si Si O Si O Si O O O O Si O O Si O Si O O O Si Si O Si Si Si O Si O O O Si O O O O O O O O Si O O O O O Si O O O Hf Hf Hf Hf Hf Hf O Hf O Hf O O O O O Hf Hf O O O O Hf O O O Hf O O O O O Hf O O O O Hf Hf Hf Hf O O O O O O O O Hf O Hf O O O Hf O O O O Hf O O O O Hf O Hf O O Hf O O O O O Hg Ta O O Hg O O O O O Hg O Ta Ta O Ta O Hg", "tags": "1111011000111011111000110010011000100100011110010011110001100100001101111212212111112121222112222111121212112122121122111121122111221122222212221111111111111111111111", "positions_angstrom": [[9.62, 9.018, 12.391], [8.682, 10.218, 11.878], [7.671, 7.018, 11.1], [2.178, 7.014, 9.702], [8.864, 7.868, 6.646], [10.269, 1.81, 12.218], [1.217, 5.736, 10.113], [5.533, 2.681, 6.983], [7.373, 4.471, 6.343], [2.384, 2.802, 9.199], [3.234, 9.91, 12.577], [9.428, 4.231, 10.574], [5.452, 5.281, 12.052], [10.433, 10.126, 8.874], [5.142, 0.023, 10.886], [8.819, 1.416, 10.004], [5.529, 8.44, 7.858], [2.735, 9.996, 10.009], [6.75, 8.205, 8.72], [9.747, 3.645, 5.694], [7.304, 3.575, 8.787], [9.928, 2.061, 6.074], [6.772, 6.253, 12.205], [0.662, 9.409, 11.957], [4.35, 5.27, 9.103], [6.373, 3.944, 7.494], [2.359, 7.752, 11.145], [0.784, 9.171, 7.862], [3.167, 4.187, 8.984], [0.66, 2.808, 13.142], [0.882, 4.224, 12.294], [6.188, 0.344, 5.964], [8.029, 0.079, 7.81], [1.421, 7.861, 8.547], [0.53, 4.398, 10.722], [2.064, 2.247, 7.735], [4.922, 0.519, 8.317], [6.367, 2.43, 13.171], [10.311, 8.581, 6.725], [8.949, 4.845, 6.476], [3.718, 6.763, 9.182], [2.115, 2.236, 13.529], [9.054, 7.634, 11.692], [8.48, 4.596, 9.323], [4.091, 0.434, 9.73], [1.906, 10.106, 7.179], [2.13, 1.106, 6.602], [8.858, 1.292, 11.612], [5.07, 1.144, 6.817], [5.334, 5.141, 7.834], [4.843, 10.334, 12.491], [5.72, 9.212, 13.213], [3.446, 1.896, 10.008], [7.816, 5.955, 9.875], [7.746, 10.481, 6.204], [3.649, 1.097, 6.018], [9.071, 6.394, 5.971], [5.157, 5.019, 10.483], [5.713, 3.844, 12.733], [9.815, 1.931, 7.703], [0.899, 1.515, 5.604], [5.173, 1.311, 13.136], [9.45, 4.824, 8.033], [9.256, 0.728, 8.642], [8.181, 7.773, 8.131], [7.981, 8.925, 5.764], [4.276, 6.072, 12.804], [7.589, 2.092, 12.181], [8.751, 1.072, 5.487], [2.214, 9.351, 11.441], [6.85, 8.21, 10.322], [1.047, 3.059, 9.994], [-0.174, 0.789, 18.784], [6.816, 8.872, 23.983], [5.081, 7.44, 19.266], [8.566, 6.288, 22.884], [5.064, 1.036, 22.881], [3.339, 4.612, 20.25], [5.064, 6.285, 22.885], [6.865, 6.308, 18.776], [6.799, 4.796, 20.171], [5.053, 8.799, 20.714], [8.639, 1.964, 19.045], [0.718, 8.619, 16.082], [1.563, 10.167, 24.352], [8.424, 3.513, 20.298], [-0.181, 4.879, 22.405], [1.597, 6.045, 20.646], [-0.185, 8.875, 23.984], [1.564, 6.286, 22.888], [-0.188, 10.128, 22.4], [10.276, 3.291, 18.594], [8.464, 9.567, 17.224], [3.313, 10.124, 22.397], [-0.185, 3.622, 23.986], [6.816, 2.149, 22.594], [1.562, 2.473, 24.409], [5.116, 6.054, 20.78], [8.354, 7.828, 18.37], [1.548, 0.798, 20.724], [8.565, 5.94, 20.795], [8.566, 7.724, 24.411], [10.289, 3.15, 14.443], [5.064, 10.165, 24.354], [6.781, 9.987, 20.276], [-0.184, 7.405, 22.593], [1.512, 3.558, 20.43], [6.822, 1.056, 19.001], [8.563, 10.165, 24.358], [3.256, 9.919, 20.295], [8.566, 1.037, 22.883], [3.315, 8.872, 23.982], [-0.174, 9.878, 20.265], [1.565, 7.726, 24.412], [5.29, 1.609, 16.948], [8.509, 8.798, 20.218], [6.817, 10.122, 22.398], [3.314, 7.398, 22.596], [6.487, 8.777, 18.618], [8.625, 0.751, 20.766], [3.581, 5.989, 18.768], [4.94, 2.032, 19.058], [-0.186, 2.156, 22.591], [1.608, 2.112, 18.971], [-0.068, 8.49, 18.671], [6.816, 7.399, 22.594], [8.562, 4.914, 24.355], [1.624, 7.303, 19.04], [4.996, 0.792, 20.739], [3.267, 0.785, 18.812], [5.065, 2.473, 24.408], [3.311, 4.872, 22.402], [10.224, 4.701, 20.204], [5.12, 3.527, 20.508], [6.812, 4.873, 22.4], [3.314, 2.15, 22.594], [5.063, 4.914, 24.358], [3.313, 3.621, 23.985], [8.566, 2.473, 24.411], [1.562, 1.038, 22.88], [3.321, 3.279, 18.717], [5.065, 7.724, 24.408], [6.815, 3.62, 23.983], [1.565, 4.916, 24.364], [6.385, 3.659, 18.313], [8.334, 2.478, 16.99], [3.34, 8.483, 18.789], [4.864, 4.086, 15.845], [3.413, 3.122, 14.779], [6.332, 2.976, 16.49], [9.365, 8.948, 13.982], [6.914, 2.573, 14.678], [4.035, 6.397, 16.509], [8.979, 7.281, 16.415], [0.613, 6.418, 14.242], [1.545, 8.76, 20.553], [10.182, 6.125, 18.761], [1.412, 2.381, 16.873], [2.389, 6.152, 13.411], [10.127, 4.72, 16.323], [0.173, 6.491, 16.057], [9.671, 9.54, 15.79], [10.046, 0.838, 15.665], [10.2, 2.762, 16.307], [1.731, 6.456, 17.096], [5.04, 7.93, 14.673]]}, "run_times": ["melt and quench of 2 cells with the learned potential PET-MAD, 64 runs (166 atoms): 2,967 to 5,848 s each on 4 vCPUs (AMD EPYC, Intel Xeon).", "r²SCAN relaxation, 120 runs (166 atoms): 178 to 1,209 s each on 16 vCPUs (AMD EPYC, Intel Xeon).", "HSE06 single point, 3 runs (166 atoms): 631 to 930 s each on 16 vCPUs (AMD EPYC, Intel Xeon)."]}